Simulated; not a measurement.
{"formula": "K2H2P2O6·2H2O", "space_group": "P2_1/c", "property": "band gap", "method": {"name": "HSE06, without phonons or spin–orbit coupling, but for the values that name the coupling", "program": "dft"}, "notes": ["Coordinates of k are in the reciprocal axes of the conventional cell."], "values": {"band_gap_eV": 6.84, "gap_type": "direct", "valence_top_at": "Γ", "conduction_bottom_at": "Γ", "least_direct_gap_eV": 6.84, "band_gap_with_spin_orbit_eV": 6.83}, "structure": {"cell": {"a": 14.302, "b": 8.923, "c": 6.667, "beta": 98.26}, "sites": [["K", "4e", 0.1307, 0.1594, 0.1173], ["K", "4e", 0.3186, 0.6182, 0.9132], ["H", "4e", 0.0812, 0.6794, 0.7862], ["H", "4e", 0.2026, 0.5627, 0.3921], ["H", "4e", 0.3084, 0.5438, 0.4456], ["H", "4e", 0.3188, 0.1686, 0.5665], ["H", "4e", 0.3172, 0.2165, 0.8939], ["H", "4e", 0.4913, 0.1592, 0.3142], ["P", "4e", 0.0602, 0.5665, 0.0673], ["P", "4e", 0.4896, 0.0518, 0.8498], ["O", "4e", 0.0207, 0.7098, 0.1439], ["O", "4e", 0.1156, 0.6009, 0.8806], ["O", "4e", 0.1228, 0.0288, 0.717], ["O", "4e", 0.2554, 0.5931, 0.4951], ["O", "4e", 0.278, 0.2093, 0.4493], ["O", "4e", 0.3841, 0.0608, 0.778], ["O", "4e", 0.456, 0.6977, 0.6403], ["O", "4e", 0.4587, 0.0578, 0.2841]], "relaxed_in": "r²SCAN", "starting_structure": "a measured one from the Crystallography Open Database"}, "ground_state": {"method": "r²SCAN", "program": "dft", "energy_above_hull_meV_per_atom": 57, "band_gap_eV": 5.89, "magnetic_order": "none"}, "notes_on_the_results": {"notes": ["The valence bands are as high at a point near k = (0.22, 0.33, −0.44), to within 0.01 eV.", "The gap with spin–orbit coupling is HSE06's, less the 0.01 eV that the coupling takes from the gap in r²SCAN on this structure."], "on_the_method": {"known_error": "In our tests on 19 crystals other than halides to which it gave over 6 eV, HSE06 missed the measured gap, mostly an edge of absorption, by 0.65 eV on average, and was usually too narrow."}}, "run_times": {"this_property": ["HSE06 single point with band energies (72 atoms, 8 k-points, bands at 5 k-points): 39 s on 32 vCPUs (AMD EPYC).", "r²SCAN+SOC single point with band energies (72 atoms, 12 k-points, with a search for the band edges over many further k-points): 41 s on 16 vCPUs (AMD EPYC).", "Together these used 32 vCPU-minutes.", "Of these, the runs added for a study of the band edges with spin–orbit coupling (methods run: r²SCAN+SOC) used 11 vCPU-minutes.", "A calculation may also rest on runs that weren't added for it."]}}